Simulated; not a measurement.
{"formula": "Sr2PdAuGa4", "space_group": "Amm2", "property": "relaxed structure and formation energy", "method": {"name": "r²SCAN", "program": "dft", "known_error": "On alloys and other crystals with few anions or none in our tests, it missed measured formation enthalpies by 0.05 eV per atom and volumes by 1.5% on average. Its competing phases and elements may have used any of our builds. Put on one zero, their energies agreed within 0.13 meV per atom in nine of ten, but about one magnetic run in fifty ended in another state."}, "notes": ["A learned potential took the relaxation's first steps, and DFT finished it. No distortion of lower symmetry was looked for, except any that an order of spins or orbitals brings, so the crystal may be unstable against one.", "The values with spin–orbit coupling rest on a further run, with no atom moved. All the others leave it out.", "The hull is built from a list of measured and predicted phases of these elements, in the same method. Most of those were relaxed by a learned potential and then loosely by DFT, which in a few left the potential's cell as it was.", "In our tests the cohesive energies of 22 transition metals missed by 0.4 eV per atom on average, and a compound carries its elements' errors in proportion.", "The states at the Fermi level are averaged over about 0.1 eV.", "A label such as Sr1 counts that element's sites, in the structure's order.", "The formation energy is relative to fcc Sr (ferromagnetic in r²SCAN, unlike the real metal; the moments lower that metal by about 8 meV per Sr atom), fcc Pd (ferromagnetic in r²SCAN, unlike the real metal; the moments lower that metal by about 10 meV per Pd atom), fcc Au and α-Ga.", "Our list of phases has no other structure of this formula, so none was compared."], "values": {"formation_energy_eV_per_atom": -0.62, "energy_above_hull_meV_per_atom": 64, "cohesive_energy_eV_per_atom": 3.43, "band_gap_eV": 0.0, "states_at_fermi_level_per_eV_per_atom": 0.39, "unenhanced_sommerfeld_coefficient_mJ_per_K2_per_mol_of_atoms": 0.93, "density_g_per_cm3": 7.1, "volume_Å3_per_atom": 22.15, "magnetic_order": "none", "formation_energy_with_spin_orbit_eV_per_atom": -0.628, "band_gap_with_spin_orbit_eV": 0.0, "states_at_fermi_level_with_spin_orbit_per_eV_per_atom": 0.39, "dimensions_of_bonding": 3, "is_polar": true, "nearest_neighbours_Å": {"Pd–Ga": 2.58, "Au–Ga": 2.65, "Sr–Pd": 3.13, "Sr–Au": 3.17}, "neighbours": {"Sr1": "3 Pd (1 at 3.13 and 2 at 3.34 Å), 10 Ga (4 at 3.30, 2 at 3.48 and 4 at 3.55 Å) and 2 Sr at 3.86 Å", "Sr2": "3 Au (1 at 3.17 and 2 at 3.31 Å), 10 Ga (4 at 3.35, 2 at 3.49 and 4 at 3.60 Å) and 2 Sr at 3.86 Å", "Pd": "6 Ga (2 at 2.58 and 4 at 2.61 Å) and 3 Sr (1 at 3.13 and 2 at 3.34 Å)", "Au": "6 Ga at 2.65 Å and 3 Sr (1 at 3.17 and 2 at 3.31 Å)", "Ga1": "2 Pd at 2.61 Å, 1 Au at 2.65 Å, 3 Ga (1 at 2.69 and 2 at 3.04 Å) and 5 Sr (2 at 3.35, 1 at 3.48 and 2 at 3.55 Å)", "Ga2": "1 Pd at 2.58 Å, 2 Au at 2.65 Å, 3 Ga (1 at 2.86 and 2 at 3.04 Å) and 5 Sr (2 at 3.30, 1 at 3.49 and 2 at 3.60 Å)"}, "lowest_mixture_of_other_formulas": [{"formula": "SrPdGa3", "space_group": "Cmcm", "share_of_atoms": 0.625, "formation_energy_eV_per_atom": -0.659, "structure_is_from": "the Materials Project"}, {"formula": "SrAuGa", "space_group": "Imm2", "share_of_atoms": 0.375, "formation_energy_eV_per_atom": -0.726, "structure_is_from": "OQMD"}], "energy_above_that_mixture_meV_per_atom": 64}, "structure": {"cell": {"a": 7.273, "b": 4.273, "c": 11.403}, "sites": [["Sr", "2a", 0, 0, 0], ["Sr", "2b", 0.5, 0, 0.1142], ["Pd", "2a", 0, 0, 0.2749], ["Au", "2b", 0.5, 0, 0.8359], ["Ga", "4c", 0.1851, 0, 0.7187], ["Ga", "4c", 0.3031, 0, 0.393]], "relaxed_in": "r²SCAN", "before_relaxation": {"source": "a calculated one from the Open Quantum Materials Database", "space_group": "Amm2", "cell": {"a": 7.345, "b": 4.327, "c": 11.326}, "sites": [["Sr", "2a", 0, 0, 0], ["Sr", "2b", 0.5, 0, 0.1181], ["Pd", "2a", 0, 0, 0.2772], ["Au", "2b", 0.5, 0, 0.8378], ["Ga", "4c", 0.1856, 0, 0.7155], ["Ga", "4c", 0.3027, 0, 0.4007]]}}, "notes_on_the_results": {"notes": ["No moments survive from a start with parallel spins."]}, "run_times": {"relaxation_and_ground_state": ["The learned potential PET-MAD, first guess at the structure, which DFT may not use (8 atoms): 16 s on 4 vCPUs (AMD EPYC).", "r²SCAN single point, 4 runs (8 atoms): from 13 s (192 k-points, spin-polarised, light settings) to 22 s (540 k-points) on 4 vCPUs, summing to 69 s.", "r²SCAN relaxation, 2 runs (8 atoms): 12 s (240 k-points, 4 steps) and 21 s (540 k-points, 5 steps) on 16 vCPUs.", "r²SCAN single point with band energies (8 atoms, 240 k-points, bands at 244 k-points): 26 s on 16 vCPUs (AMD EPYC).", "r²SCAN single point with density of states (8 atoms, 108 k-points, 864-point k-mesh for the density of states): 22 s on 4 vCPUs (AMD EPYC).", "r²SCAN+SOC single point with density of states (8 atoms, 108 k-points, 864-point k-mesh for the density of states): 21 s on 16 vCPUs (AMD EPYC).", "Together these used 28 vCPU-minutes."]}}